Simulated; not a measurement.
{"formula": "Nb2RuB2", "space_group": "P4/mnc", "property": "orbital make-up of the electronic states", "method": {"name": "r²SCAN, with Löwdin's projections of the states", "program": "our DFT code", "known_error": "In our tests on 61 crystals, our DFT code and VASP agreed within 0.05 eV on a centre and 1 point on a share nine times in ten, but another choice of orbitals often changes a share by 10 to 60% of itself, and typically moves a centre by 0.1 eV, or by 0.3 for an early metal's d and 0.7 for a metal's p."}, "notes": ["Our DFT code projects the states on free atoms' orbitals, made orthogonal by Löwdin's method, and our own script averages over energy, so counts and shares are approximate.", "A shell's centre is the mean energy of the middle 80% of its filled states, over all its element's atoms, and its marks are the means around their 10% and 90% points. Its count includes its share of the bonds, so a formally empty shell has one too.", "Energies are from the Fermi level, and states are counted down to −12 eV, or −17 for Nb 4d and B 2p. A shell may have gaps between its marks, so its centre is a mean and needn't be a level. Weight in a distant band can pull a mark far out, and the centre too.", "Densities of states are of both spins, and are converged to about 5%, except beside narrow peaks and in dips. Those at the Fermi level are averaged over about 0.1 eV, so beside a steep edge they take in its tail.", "The rest of the states lies in shells that aren't named, such as most elements' outer s, or in no orbital, as between the atoms. Most metals' empty p shells aren't projected on, so their neighbours' counts and shares take in part of that weight."], "values": {"filled_shells": {"Nb 4d": {"electrons_per_atom": 4.0, "centre_eV": -3.48, "lower_mark_eV": -7.2, "upper_mark_eV": -0.8}, "Ru 4d": {"electrons_per_atom": 7.1, "centre_eV": -3.39, "lower_mark_eV": -5.7, "upper_mark_eV": -1.2}, "B 2p": {"electrons_per_atom": 2.5, "centre_eV": -4.09, "lower_mark_eV": -7.3, "upper_mark_eV": -1.8}}, "states_at_the_fermi_level_per_eV_per_atom": 0.54, "mean_states_per_eV_per_atom_in_ranges_from_the_fermi_level": {"−1.5 to 0 eV": 0.36, "−0.3 to 0 eV": 0.52, "0 to 0.3 eV": 0.61, "0 to 1.5 eV": 0.54}, "shares_at_the_fermi_level_percent": {"Nb 4d": 57, "Ru 4d": 30, "B 2p": 8, "the rest": 5}, "states_at_the_fermi_level_per_eV_per_atom_of_its_element": {"Nb 4d": 0.78, "Ru 4d": 0.81, "B 2p": 0.1}}, "structure": {"cell": {"a": 5.899, "c": 6.811}, "sites": [["Nb", "8h", 0.1667, 0.313, 0], ["Ru", "4e", 0, 0, 0.2792], ["B", "8g", 0.1122, 0.6122, 0.25]], "relaxed_in": "r²SCAN", "starting_structure": "a calculated one from the Open Quantum Materials Database"}, "ground_state": {"method": "r²SCAN", "program": "our DFT code", "energy_above_hull_meV_per_atom": 33, "magnetic_order": "none"}, "notes_on_the_results": {"notes": ["Within 1.5 eV of the Fermi level the density of states, per eV and atom and averaged over about 0.1 eV, is highest (0.64) at +0.20 eV. Within 1.5 eV of the Fermi level it is lowest (0.23) at −1.05 eV."]}, "run_times": {"this_property": ["Our DFT code, r²SCAN single point with density of states (20 atoms, 180 k-points, 1,210-point k-mesh for the density of states): 24 s on 16 vCPUs (AMD EPYC)."]}}